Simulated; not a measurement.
{"formula": "BaLaCrTiO6", "space_group": "F-43m", "property": "dielectric response", "method": {"name": "r²SCAN+U (U = 1 eV on Cr and 1.4 eV on Ti) finite displacements for the vibrations and the Born charges, by forces and Berry phases, and HSE06 perturbation theory for the electronic permittivity, at 0 K, in its magnetic order and averaged over that order's domains", "program": "dft", "known_error": "In our tests of this method on magnetic insulators in which HSE06 gave a value, most of them with a U, the electronic permittivity was typically 5% from the measured one (12 crystals, whose mean errors reached 10%), and the static one typically 7% (15, many measured at room temperature, whose mean errors reached 21%)."}, "notes": ["Perturbation theory here doesn't take r²SCAN with spin, so the electronic permittivity is HSE06's, on the same structure.", "The indices and the reflectance, at normal incidence, hold well below the gap and above the vibrations, and the polarisability is by Clausius and Mossotti's relation.", "Tensors have x along a and y in the plane of a and b, and a Born tensor is that of the atom at its site's listed position, with a row for each direction of the field.", "The listed frequencies are harmonic, at Γ and transverse, with each degenerate set given once, and a negative one is imaginary. Stability away from Γ wasn't calculated.", "The remaining notes are on the crystal's structure and ground state.", "In our tests on oxides, the gap in r²SCAN with a U missed measured ones by 0.5 eV on average, and was about as often too wide as too narrow.", "r²SCAN+U can choose the wrong magnetic order, or give one to a crystal that really has none."], "values": {"static_permittivity": null, "electronic_permittivity": 5.24, "ionic_permittivity": null, "refractive_index": 2.29, "principal_refractive_indices": [2.288, 2.288, 2.288], "birefringence": 0.0, "reflectance_below_the_gap": 0.153, "electronic_polarisability_Å3_per_formula_unit": 17.1, "static_permittivity_tensor": null, "electronic_permittivity_tensor": [[5.24, 0, 0], [0, 5.24, 0], [0, 0, 5.24]], "born_charges_e": [{"site": "Ba", "mean": 2.78}, {"site": "La", "mean": 4.51}, {"site": "Cr", "mean": 3.71}, {"site": "Ti", "mean": 6.25}, {"site": "O", "mean": -2.88, "tensor": [[-4.43, 0, 0], [0, -2.1, -0.17], [0, -0.17, -2.1]]}], "infrared_active_frequencies_cm-1": [36, 167, 323, 390, 424, 534], "permittivity_that_each_adds": null, "other_optical_frequencies_cm-1": [-135, 305, 557, 779], "highest_polar_longitudinal_frequency_cm-1": 731}, "structure": {"cell": {"a": 7.877}, "sites": [["Ba", "4a", 0, 0, 0], ["La", "4b", 0.5, 0.5, 0.5], ["Cr", "4c", 0.25, 0.25, 0.25], ["Ti", "4d", 0.75, 0.75, 0.75], ["O", "24g", 0.5016, 0.25, 0.25]], "relaxed_in": "r²SCAN+U (U = 1 eV on Cr and 1.4 eV on Ti)", "starting_structure": "a calculated one from the Materials Project"}, "ground_state": {"method": "r²SCAN+U", "program": "dft", "energy_above_hull_meV_per_atom": 37, "magnetic_order": "antiferromagnetic"}, "notes_on_the_results": {"notes": ["The static permittivity is too unsure to count as a result. A vibration at Γ is imaginary, at 135i cm⁻¹, so in r²SCAN+U the crystal would distort, unless zero-point motion or heat holds it. The ions' response holds only at a minimum. Moving the atoms along the vibration at 135i cm⁻¹ would lower the space group to I-4, R3 or Cm, or further, depending on how its components are combined. As calculated, the static permittivity would be 215.", "The lowest optical vibration's kinetic energy is 100% O, and the highest one's 100% O.", "For comparison, the crystal was relaxed again and calculated wholly in PBEsol, with a U of 2.8 eV on Cr. Its volume there is 2.2% smaller. Its gap on the k-mesh is then 1.77 eV. That gives a mean electronic permittivity of 6.57 and no firm static one, with the lowest vibration at 142i cm⁻¹. That relaxation, and any run in PBEsol with phonons or Berry phases, count in this record's times, but not in its values."]}, "run_times": {"this_property": ["r²SCAN+U finite-difference Γ-point phonons with their ground state (20 atoms, 64 k-points, spin-polarised): 4.0 min on 16 vCPUs (Intel Xeon).", "r²SCAN+U single point with Berry-phase polarisation (20 atoms, 144 k-points, spin-polarised): 54 s on 4 vCPUs (Intel Xeon).", "r²SCAN+U single point with Berry-phase polarisation, 14 runs (20 atoms, 144 k-points, spin-polarised): 32 to 89 s each on 16 vCPUs, summing to 13 min.", "HSE06 single point (20 atoms, 36 k-points, spin-polarised): 31 s on 16 vCPUs (Intel Xeon).", "HSE06 DFPT permittivity and Born charges with their ground state (20 atoms, 36 k-points, further k-points of its own for the field's response, spin-polarised): 6.1 min on 32 vCPUs (Intel Xeon).", "PBEsol+U single point, 2 runs (20 atoms, spin-polarised): 13 s (36 k-points) and 23 s (150 k-points) on 4 vCPUs (AMD EPYC).", "PBEsol+U relaxation (20 atoms, 36 k-points, spin-polarised, 5 steps): 26 s on 4 vCPUs (AMD EPYC).", "PBEsol+U single point with band energies (20 atoms, 150 k-points, bands at 50 k-points, spin-polarised): 25 s on 16 vCPUs (AMD EPYC).", "PBEsol+U single point with band energies (20 atoms, 150 k-points, bands at 16 k-points, spin-polarised): 39 s on 4 vCPUs (AMD EPYC).", "PBEsol+U DFPT Γ-point phonons, permittivity and Born charges with their ground state (20 atoms, 64 k-points, further k-points of its own for the field's response, spin-polarised): 1.8 min on 16 vCPUs (Intel Xeon).", "Together these used 8.7 vCPU-hours."]}}